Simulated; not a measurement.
{"formula": "Fe2Pd3Ag", "space_group": "P4/mmm", "property": "magnetic moments under pressure", "method": {"name": "r²SCAN, from cells of slightly less and more volume with the shape and atoms relaxed, at 0 K", "program": "dft", "known_error": "In our tests of r²SCAN on three strongly magnetic metals, the net moment's fall with pressure was within 12% of the measured one in two of them, but three times too small in YFe₂, and in 29 crystals whose d ln m/d ln V was 1 or more, another meta-GGA found no magnetic order in half, and typically differed by a factor of two in the rest."}, "notes": ["The remaining notes are on the crystal's structure and ground state.", "r²SCAN puts the magnetic metals Cr, Fe and Co too low in energy beside many of their compounds, so one that has been made can seem unstable, most of all where that element is among its competing phases.", "r²SCAN can give a metal moments that are too large, or that the real one lacks, and can choose the wrong order."], "structure": {"cell": {"a": 2.768, "c": 11.35}, "sites": [["Fe", "2g", 0, 0, 0.1605], ["Pd", "1c", 0.5, 0.5, 0], ["Pd", "2h", 0.5, 0.5, 0.3148], ["Ag", "1b", 0, 0, 0.5]], "relaxed_in": "r²SCAN", "starting_structure": "a calculated one from the Alexandria database"}, "values": {"log_moment_slope_with_log_volume": 0.32, "hydrostatic_bulk_modulus_GPa": 158}, "ground_state": {"method": "r²SCAN", "program": "dft", "energy_above_hull_meV_per_atom": 15, "magnetic_order": "ferromagnetic"}, "notes_on_the_results": {"notes": ["With 2% less and more volume (steps of 0.02 in ln V), and the shape and atoms relaxed, in the same magnetic order, the pressure changes by +3.33 and −3.00 GPa, which is a bulk modulus of 158 GPa. Each 1% of volume changes a by 0.37% and c by 0.27%.", "The integral of the spin density's size, which is 1.35 μB per atom, changes by −0.68% when squeezed and by +0.60% when stretched, so d ln m/d ln V is 0.32. The net moment changes by −0.055 and +0.046 μB per formula unit."]}, "run_times": {"this_property": ["r²SCAN relaxation in a fixed cell, 7 runs (6 atoms, 972 k-points, spin-polarised): from 10 s (1 step) to 26 s (3 steps) on 16 vCPUs (AMD EPYC), summing to 1.8 min."]}}